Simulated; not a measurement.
{"formula": "Hf4TiC5", "space_group": "I4/m", "property": "barrier to an atom's migration", "of": {"atom": "C", "mechanism": "vacancy", "path": "the easiest"}, "method": {"name": "r²SCAN in a supercell, on paths from nudged elastic bands in the learned potential PET-MAD", "program": "The DFT code, with UPET 0.3.1 and ASE 3.30 for the paths", "known_error": ""}, "notes": ["The barrier is the least energy, above the lowest form of one isolated vacancy, at which the hops that were found join into an endless path. The energy to make the vacancy, its binding to other defects, and zero-point motion are left out.", "The supercell has 80 atoms and repeats every 10.3 Å, with the crystal's lattice held. The vacancy is neutral, since the crystal is a metal.", "The potential's own figures and the size corrections come from structures that the learned potential PET-MAD relaxed and DFT didn't. The potential was trained on r²SCAN.", "Each energy has its own size correction, for the strain between the defect and its periodic copies, which the potential finds in a cell of 320 atoms.", "An element's sites are numbered in the order in which the structure lists them.", "The search follows a limited number of forms and hops, and can miss a lower path.", "Fixed settings of the search for hops, unless a run says otherwise: BFGS relaxes the defect's forms to 0.015 eV/Å or for 150 steps, whichever comes first. Each hop is first relaxed halfway along, in up to 5 of the roomiest ways past the atoms in between. Only hops that may bear on a barrier, and a few more, get a band, by one of those ways. Another way gets one only if its middle lies below that band's top, so a lower way can be missed. A band starts with 5 to 9 images between its ends, and has springs of 1 eV/Å² and the improved tangent. FIRE moves it to 0.3 eV/Å or for 25 steps, and then, with its top image climbing and looser limits for the others, to 0.04 eV/Å or for 80 steps. A band that passes a resting place is split there. A top image that hasn't settled is then moved on its own, by BFGS. A hop is given up if its ends relax to other places, if over 0.12 eV/Å is left on its top image, or if an atom jumps over 2.2 Å between images. In a larger cell BFGS relaxes each form and saddle to 0.01 eV/Å or for 110 steps, with a saddle kept from moving along its unstable mode, or along its band if none is found. It counts as lost there if its fastest atom's distance to one of its 4 nearest neighbours changes by over 0.3 Å. Any band still running 120 minutes into the search is stopped, and so is any relaxation at 180 minutes.", "Fixed settings of the denser bands in PET-MAD: up to 12 hops that still have no saddle, and may decide the easiest path or the barrier that was asked for, get such bands from two starts, and keep the lower. Those have 7 to 35 images between their ends, whatever number the run has set, and springs of 5 eV/Å². FIRE moves them whole for up to 250 steps, and only then do their top images climb, by BFGS. They are given up 220 minutes into the search, and in this potential the search's other two limits on time are 180 minutes longer than usual.", "Fixed settings of DFT's correction of a hop: it takes up to 10 quasi-Newton steps, which start from the potential's force constants and move no atom over 0.2 Å. They end once the next is predicted to change the energy by under 0.02 eV, or 0.06 after the last that is allowed, and that change is added. A saddle whose first forces reach 0.15 eV/Å (rms) is also tested by a step off it, if any step is left.", "The values leave out spin–orbit coupling."], "caution": "Some of these results are doubtful; see the notes after them.", "values": {"barrier_eV": 4.07, "path_crosses_the_crystal": "in all three directions", "hops_calculated_in_DFT": [{"between": "C1 and C2", "length_Å": 3.22, "saddle_above_the_lowest_form_eV": 4.07}, {"between": "C1 and C1", "length_Å": 4.59, "direction": "along c", "saddle_above_the_lowest_form_eV": 4.38}, {"between": "C2 and C2", "length_Å": 3.19, "direction": "along ⟨120⟩", "saddle_above_the_lowest_form_eV": 4.48}], "neighbours_of_the_moving_atom": {"at_the_limiting_saddle": "1 Ti at 1.89 Å and 1 Hf at 2.03 Å", "nearest_other_atom_there": "C at 2.77 Å", "nearest_Ti_there_had_they_not_moved": "1.50 Å", "nearest_Ti_when_it_is_on_its_lattice_site": "1 at 2.26 Å"}, "size_correction_in_the_barrier_eV": -0.03, "by_the_learned_potential_alone": {"barrier_eV": 3.52, "energies_along_the_limiting_hop_without_size_correction_eV": [0.0, 1.07, 2.81, 3.56, 2.82, 1.19, 0.19], "limiting_hop_bows_by_Å": 0.0}}, "structure": {"cell": {"a": 7.248, "c": 4.592}, "sites": [["Hf", "8h", 0.2013, 0.3999, 0], ["Ti", "2a", 0, 0, 0], ["C", "2b", 0, 0, 0.5], ["C", "8h", 0.0987, 0.7049, 0]], "relaxed_in": "r²SCAN", "starting_structure": "a calculated one from the Alexandria database"}, "ground_state": {"method": "r²SCAN", "program": "dft", "energy_above_hull_meV_per_atom": 34, "magnetic_order": "none"}, "notes_on_the_results": {"notes": ["As the potential relaxes it, without DFT, the vacancy is lowest at C1. It is 0.19 eV higher at C2.", "The path that was followed crosses the crystal along c. With other hops, which only the potential followed here and puts no higher than the limiting one, a path crosses the crystal in all three directions.", "On the potential's vacancy and saddle, r²SCAN found forces of 0.21 eV/Å (rms). Relaxing them in r²SCAN moved atoms by up to 0.04 Å. That took 1 step for the vacancy and 1 step for the saddle.", "Of 11 candidate hops, the potential has a finished band for 7. The search dropped 2 of the 11 beforehand, for lying over about 5 eV halfway or for sliding to another resting place. With no correction for the cell's size, it has the limiting hop's top at 3.56 eV. The lowest hops that this calculation left to the potential are one from C1 to C2, of 3.27 Å along ⟨120⟩, with its top at 2.28 eV; one from C2 to C2, of 3.24 Å, at 4.40 eV; one from C2 to C2, of 3.27 Å, at 4.52 eV. Those with no finished band include one from C2 to C2, of 4.51 Å in the ab plane, whose roughly relaxed middle lies at 4.69 eV.", "Joining hops into one network in all three directions takes 4.07 eV, by a calculation that rests partly on structures which only the potential relaxed.", "The potential's own barrier is rough, as any over 3 eV is, since a potential learns few cells that are so squeezed.", "In the supercell the potential has 3.56 eV for the saddle that limits its own easiest path, and on the same structures, with no atom moved, a second potential, PET-OMat, has 3.58 eV."]}, "run_times": {"this_property": ["The learned potential PET-MAD, relaxations and nudged elastic bands for a vacancy's hops, then single points of the smaller cell in PET-OMat (79 atoms, at least 7 paths, minima and saddles relaxed again with 319 atoms): 48 min on 16 vCPUs (AMD EPYC).", "The learned potential PET-MAD, finite-difference Hessian to precondition DFT's steps, 4 runs (79 atoms): 55 to 68 s each on 4 vCPUs (Intel Xeon), summing to 4.0 min.", "r²SCAN single point, 11 runs (79 atoms, 4×4×4 k-mesh): 63 s to 9.2 min each on 16 vCPUs (Intel Xeon), summing to 49 min.", "Together these used 26 vCPU-hours."]}}